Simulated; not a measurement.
{"formula": "PdSe2", "space_group": "P2_1/c", "property": "relaxed structure and formation energy", "method": {"name": "r²SCAN+rVV10", "program": "dft", "known_error": "On layered crystals in our tests, it missed measured formation enthalpies by 0.08 eV per atom and volumes by 1.9% on average. Its competing phases and elements may have used one too. Put on one zero, their energies agreed within 0.13 meV per atom in nine of ten, but about one magnetic run in fifty ended in another state."}, "notes": ["A learned potential took the relaxation's first steps, and DFT finished it. No distortion of lower symmetry was looked for, except any that an order of spins or orbitals brings, so the crystal may be unstable against one.", "The hull is built from a list of measured and predicted phases of these elements, in the same method. Most of those were relaxed by a learned potential and then loosely by DFT, which in a few left the potential's cell as it was.", "In our tests the cohesive energies of 22 transition metals missed by 0.4 eV per atom on average, and a compound carries its elements' errors in proportion.", "The formation energy is relative to fcc Pd (ferromagnetic in r²SCAN+rVV10, unlike the real metal; the moments lower that metal by about 10 meV per Pd atom) and trigonal Se."], "caution": "Some of these results are doubtful; see the notes after them.", "structure": {"cell": {"a": 4.176, "b": 5.723, "c": 5.88, "beta": 110.62}, "sites": [["Pd", "2a", 0, 0, 0], ["Se", "4e", 0.191, 0.1098, 0.6658]], "relaxed_in": "r²SCAN+rVV10", "before_relaxation": {"source": "a calculated one from the Alexandria database", "space_group": "P2_1/c", "cell": {"a": 4.609, "b": 5.779, "c": 5.942, "beta": 111.99}, "sites": [["Pd", "2a", 0, 0, 0], ["Se", "4e", 0.1744, 0.1107, 0.6699]]}}, "values": {"formation_energy_eV_per_atom": -0.313, "energy_above_hull_meV_per_atom": 10, "cohesive_energy_eV_per_atom": 3.6, "band_gap_eV": 0.43, "gap_is_direct": false, "least_direct_gap_eV": 0.69, "density_g_per_cm3": 6.68, "volume_Å3_per_atom": 21.92, "magnetic_order": "none", "dimensions_of_bonding": 2, "is_polar": false, "nearest_neighbours_Å": {"Se–Se": 2.4, "Pd–Se": 2.45}, "neighbours": {"Pd": "6 Se (4 at 2.45 and 2 at 3.32 Å) [PdSe₄ square, angles 86 to 94°; 2 more Se at 3.64 Å]", "Se": "1 Se at 2.40 Å and 3 Pd (2 at 2.45 and 1 at 3.32 Å)"}, "lowest_mixture_of_other_formulas": [{"formula": "Pd3Se8", "space_group": "R-3", "share_of_atoms": 0.733, "formation_energy_eV_per_atom": -0.245, "structure_is_from": "Alexandria"}, {"formula": "PdSe", "space_group": "P4_2/m", "share_of_atoms": 0.267, "formation_energy_eV_per_atom": -0.378, "structure_is_from": "the Materials Project"}], "energy_above_that_mixture_meV_per_atom": -33}, "measured": ["Measured on PdSe2 (layered pentagonal, Pbca): band gap 0.49 eV (300 K, photoconductor spectral response).", "Measured on PdSe2 (distorted pyrite-type orthorhombic, Pbca): band gap 0.4 eV.", "Measured on PdSe2 (layered pentagonal, Pbca): band gap 0.5 eV (optical transmission and reflection).", "Measured on PdSe2 (distorted pyrite-type orthorhombic, Pbca): density 6.77 g/cm³.", "Measured on PdSe2 (Pbca): volume 21.20 Å³/atom (diffraction)."], "notes_on_the_results": {"notes": ["With a gap as narrow as this crystal's, r²SCAN+rVV10 can put the wrong valley lowest, as it does in Ge.", "Through its 6 Se, Pd shares edges with 2 Pd, and corners with 8 Pd (Pd–Se–Pd 114 to 122°).", "The strongest bonds, judged by their lengths, form layers, and the shortest contact between those is Pd–Se at 3.32 Å.", "The crystal lies 10 meV per atom above another structure of this formula, one built by analogy with a form of PtSe₂, in space group P-3m1. That structure has a formation energy of −0.323 eV per atom and 20.1 Å³ per atom, and is listed with 3 atoms in its primitive cell. On its own mesh of k-points, that structure's gap is zero in r²SCAN+rVV10.", "Another structure of this formula, a measured one (COD 1539273) in space group Pbca, lies 1 meV per atom below the crystal, which counts as a tie, and has nearly the same volume.", "No moments survive from a start with parallel spins.", "The band gap is indirect, from Γ to a point near k = (0.23, 0.34, −0.58). The least direct gap lies at a point near k = (0, 0.29, 0). Here k is in the reciprocal axes of the conventional cell.", "In r²SCAN+rVV10, a gap as narrow as this crystal's is often half the real one, or less."]}, "run_times": {"relaxation_and_ground_state": ["The learned potential PET-MAD, first guess at the structure, which DFT may not use (6 atoms): 12 s on 4 vCPUs (AMD EPYC).", "r²SCAN+rVV10 single point, 2 runs (6 atoms): 11 s (72 k-points, spin-polarised) and 18 s (384 k-points) on 4 vCPUs (AMD EPYC).", "r²SCAN+rVV10 relaxation, 2 runs (6 atoms): 10 s (320 k-points, 4 steps) and 12 s (150 k-points, 9 steps) on 16 vCPUs (AMD EPYC).", "r²SCAN+rVV10 single point with band energies (6 atoms, 162 k-points, bands at 277 k-points): 7 s on 16 vCPUs (AMD EPYC).", "r²SCAN+rVV10 single point with band energies, 2 runs (6 atoms, 162 k-points): 9 s (bands at 15 k-points) and 13 s (bands at 44 k-points) on 4 vCPUs (AMD EPYC).", "Together these used 12 vCPU-minutes."]}}